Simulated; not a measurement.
{"formula": "CaLa3Co2O8", "space_group": "Cm", "property": "effective masses", "method": {"name": "r²SCAN+U without spin–orbit coupling or phonons, as the bare bands' conductivity masses, averaged over each edge's carriers at 300 K", "program": "The DFT code and BoltzTraP2 26.3.1", "known_error": "We have no test on magnets, whose masses depend strongly on the functional and the U."}, "notes": ["A carrier's mass is the harmonic mean over directions.", "The distance to the next band is the least at one k-point, among the states within 0.1 eV of the edge.", "The moments are held in their order, which a real crystal may have lost at 300 K. Another order, even of nearly the same energy, can halve or double a heavy mass.", "Values are capped at 50 mₑ. A heavier mass is only rough, and the interpolation's noise can make it far too light.", "These masses can depend strongly on the U, and with the same U two codes differed by a quarter in one of our tests. Real carriers in such a crystal may hop as small polarons, which are left out.", "The remaining notes are on the crystal's structure and ground state.", "In our tests on oxides, the gap in r²SCAN with a U missed measured ones by 0.5 eV on average, and was about as often too wide as too narrow.", "r²SCAN+U can choose the wrong magnetic order, or give one to a crystal that really has none.", "With a U, an order of the d orbitals can distort a crystal far more than it really does."], "caution": "Some of these results are doubtful; see the notes after them.", "structure": {"cell": {"a": 12.599, "b": 5.347, "c": 5.493, "beta": 90.51}, "sites": [["Ca", "2a", 0, 0, 0], ["La", "2a", 0.2161, 0, 0.4985], ["La", "2a", 0.4979, 0, 0.4685], ["La", "2a", 0.7189, 0, 0.975], ["Co", "2a", 0.3629, 0, 0.9847], ["Co", "2a", 0.8639, 0, 0.4853], ["O", "2a", 0.0363, 0, 0.4276], ["O", "2a", 0.1846, 0, 0.9358], ["O", "2a", 0.5344, 0, 0.029], ["O", "2a", 0.6807, 0, 0.5301], ["O", "4b", 0.3464, 0.2541, 0.2421], ["O", "4b", 0.372, 0.2561, 0.7305]], "relaxed_in": "r²SCAN+U (U = 2.3 eV on Co)", "starting_structure": "a calculated one from the Materials Project"}, "values": {"electron_mass_mₑ": 2.6, "electron_masses_by_direction_mₑ": {"along b": 1.2, "along c": 3.2, "along a": "over 50"}, "electron_density_of_states_mass_mₑ": 5.5, "effective_density_of_conduction_states_at_300_K_per_cm3": 3.3e+20, "distance_to_the_next_conduction_band_of_its_spin_eV": 1.36, "hole_mass_mₑ": 0.69, "hole_masses_by_direction_mₑ": {"along c": 0.25, "along b": 2.6, "along a": "over 50"}, "hole_density_of_states_mass_mₑ": 2.3, "effective_density_of_valence_states_at_300_K_per_cm3": 8.7e+19, "distance_to_the_next_valence_band_of_its_spin_eV": 0.27}, "ground_state": {"method": "r²SCAN+U", "program": "dft", "energy_above_hull_meV_per_atom": 11, "magnetic_order": "antiferromagnetic"}, "notes_on_the_results": {"notes": ["Electrons: 1.20 mₑ along b, 3.19 along c and 5000 along a, with a harmonic mean of 2.62. Their density-of-states mass, with all bands and valleys, is 5.52 mₑ. At the edge's own wavevector, the next band of its spin lies 1.55 eV higher. Among the states within 0.1 eV of the edge, that vertical distance falls to about 1.36 eV.", "Holes: 0.25 mₑ along c, 2.57 along b and 400 along a, with a harmonic mean of 0.69. Their density-of-states mass, with all bands and valleys, is 2.29 mₑ. At the edge's own wavevector, the next band of its spin lies 0.59 eV lower. Among the states within 0.1 eV of the edge, that vertical distance falls to about 0.27 eV.", "The gap of these bands, 0.64 eV, is well under HSE06's, 1.52, but HSE06 can overstate the gaps of such compounds, so either may be the nearer.", "The magnetic cell is twice as large as the crystal's primitive cell. That folds the bands, so the next band can be the same one, brought from another wavevector.", "The remaining notes are on the crystal's structure and ground state.", "The crystal's relaxation began in space group Amm2 with 14 atoms in the primitive cell, and didn't keep that symmetry."]}, "run_times": {"this_property": ["r²SCAN+U single point with band energies, 7 runs (28 atoms, 100 k-points, spin-polarised): from 44 s (bands at 2 k-points) to 4.1 min (bands at 320 k-points) on 16 vCPUs (AMD EPYC), summing to 19 min.", "BoltzTraP2, band interpolation and Boltzmann transport (28 atoms, 6 bands, 776 irreducible k-points): 20 s on 4 vCPUs (Intel Xeon).", "Together these used 5.2 vCPU-hours."]}}